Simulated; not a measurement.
{"formula": "Ni2ScGeO6", "space_group": "P1", "property": "magnetic ground state among collinear orders", "method": {"name": "r²SCAN+U (U = 2.4 eV on Ni)", "program": "dft", "known_error": "On oxides and halides with a U in our tests, it told rightly whether a magnet has a net moment or is an antiferromagnet in 158 of 184, missed measured ordered moments by 0.3 μB on average, and gave an order to 10 of 11 that really have none. Its competing phases and elements may have used any of our builds. Put on one zero, their energies agreed within 0.13 meV per atom in nine of ten, but about one magnetic run in fifty ended in another state."}, "notes": ["The moments are spins alone, and a site's is that within a sphere whose radius is about 0.4 of its atom's shortest bond.", "A label such as Ni1 counts that element's sites, in the structure's order.", "In our tests on oxides of divalent Mn or Ni, the gap in r²SCAN with a U was mostly too narrow, by up to 1.8 eV."], "caution": "Some of these results are doubtful; see the notes after them.", "structure": {"cell": {"a": 4.94, "b": 4.993, "c": 5.387, "alpha": 62.63, "beta": 89.63, "gamma": 61.44}, "sites": [["Ni", "1a", 0, 0, 0], ["Ni", "1a", 0.492, 0.0223, 0.4677], ["Sc", "1a", 0.2066, 0.593, 0.602], ["Ge", "1a", 0.6921, 0.6135, 0.0699], ["O", "1a", 0.0673, 0.1473, 0.2574], ["O", "1a", 0.2956, 0.0891, 0.8007], ["O", "1a", 0.4265, 0.5084, 0.278], ["O", "1a", 0.6099, 0.5132, 0.7896], ["O", "1a", 0.7929, 0.8022, 0.2616], ["O", "1a", 0.8926, 0.8209, 0.7993]], "relaxed_in": "r²SCAN+U (U = 2.4 eV on Ni)", "starting_structure": "a calculated one from the Alexandria database"}, "values": {"magnetic_order": "antiferromagnetic", "kind_of_order_is_decided_in_this_method": true, "net_moment_μB_per_formula_unit": 0.0, "site_moments_μB": {"Ni1": [1.07, -1.07], "Ni2": [1.63, -1.63], "O3": [0.04, -0.04], "O4": [0.04, -0.04]}, "list_of_orders": [{"order": "the ground state's order (spins opposed in none of the Ni1–Ni2 pairs at 3.55 Å, none at 3.59 Å, all at 3.67 Å, none at 3.75 Å and all at 3.86 Å)", "energy_meV_per_magnetic_atom": -6.5}, {"order": "parallel spins", "energy_meV_per_magnetic_atom": 0}, {"order": "spins opposed in all of the Ni1–Ni2 pairs at 3.55 Å, all at 3.59 Å, none at 3.67 Å, none at 3.75 Å and all at 3.86 Å", "energy_meV_per_magnetic_atom": 2.1}, {"order": "spins opposed in all of the Ni1–Ni2 pairs at 3.55 Å, none at 3.59 Å, all at 3.67 Å, half at 3.75 Å and all at 3.86 Å", "energy_meV_per_magnetic_atom": 3.8}]}, "ground_state": {"method": "r²SCAN+U", "program": "dft", "energy_above_hull_meV_per_atom": 70}, "notes_on_the_results": {"notes": ["By their coarse meshes of k-points, the list's energies can be several meV off.", "Spins are parallel out to 3.59 Å, and opposed in all of the Ni1–Ni2 pairs at 3.68 Å and in none at 3.75 Å. The spins form alternating (010) layers, 3.7 Å apart.", "This is the lowest state found from 17 collinear starts. The list's distances and energies, per Ni, are from rougher runs with fewer k-points, on the structure relaxed from parallel spins. With the two compared states relaxed and with the full k-points, this state lies 7.3 meV per Ni below parallel spins. The list leaves out further states, from +6.0 up.", "The electrons with a U may settle in several states, and this is the lowest that a search found in this cell."]}}